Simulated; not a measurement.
{"formula": "In7GaO12", "space_group": "C2/c", "property": "vacancy", "of": {"defect": "O vacancy", "site": ["O", "8f", 0.1269, 0.3665, 0.0392], "charge": 0}, "method": {"name": "r²SCAN supercell, relaxed in a fixed cell", "program": "dft", "known_error": "In 25 pure metals the vacancy's energy was 0.3 eV from the measured one on average and up to 1.1 eV off, and O's in twelve oxides 0.8 eV and up to 1.9; no alloy or metallic compound was checked, and of magnetic compounds only two oxides, whose O vacancies were 0.3 and 0.9 eV too high."}, "notes": ["It is in a supercell of 80 atoms that repeats every 10.0 Å.", "In the compound the chemical potential of O is at most its element's, and wherever it is lower, the vacancy costs less by as much.", "This functional tends to spread electrons that may really be localised, with a distortion and a deep level, and no starting structure was made to localise one.", "Only the neutral defect was calculated, though in a crystal with a gap a charged one may cost less.", "An element's sites are numbered in the order in which the structure lists them.", "The remaining notes are on the crystal's structure and ground state.", "The gap of an oxide of Zn, Cd, In or tetravalent Sn in r²SCAN is often half the real one."], "caution": "Some of these results are doubtful; see the notes after them.", "structure": {"cell": {"a": 14.171, "b": 10.045, "c": 10.043, "beta": 134.84}, "sites": [["In", "4a", 0, 0, 0], ["In", "4e", 0, 0.2204, 0.25], ["In", "4e", 0, 0.7093, 0.25], ["In", "8f", 0.2148, 0.2512, 0.7178], ["In", "8f", 0.2446, 0.4973, 0.5299], ["Ga", "4b", 0, 0.5, 0], ["O", "8f", 0.0841, 0.3729, 0.4545], ["O", "8f", 0.098, 0.1341, 0.7419], ["O", "8f", 0.1269, 0.3665, 0.0392], ["O", "8f", 0.1336, 0.4155, 0.7617], ["O", "8f", 0.1346, 0.1396, 0.2293], ["O", "8f", 0.1398, 0.0983, 0.5065]], "relaxed_in": "r²SCAN", "starting_structure": "an ordered model of a disordered alloy, made by putting other elements into a structure from the Materials Project or the Crystallography Open Database and relaxing it with the learned potential PET-OMat"}, "values": {"formation_energy_with_its_atom_put_in_its_element_eV": 4.01, "the_same_with_no_atom_moved_eV": 4.35, "element_as": "O₂ molecules", "change_of_net_moment_muB": 0.0}, "ground_state": {"method": "r²SCAN", "program": "dft", "energy_above_hull_meV_per_atom": 19, "magnetic_order": "none"}, "notes_on_the_results": {"notes": ["Of the sites that DFT relaxed, the cheapest is O3.", "Relaxing moves the nearest atoms: 1 Ga by 0.24 Å outwards; 3 In by between 0.12 Å inwards and 0.02 Å outwards.", "The crystal's gap in r²SCAN is 1.71 eV, and the vacancy leaves 2.0 electrons in the conduction band or near it. Electrons or holes crowd the band of so small a cell, and an estimate of that, 0.17 eV, has been taken off the energy. Even so, the vacancy's energy can lie 0.5 eV from a lone one's.", "A learned potential (PET-OMat) gave DFT its first guesses, and found no other low minimum by pushing the atoms around this vacancy. Also relaxed: O4, 0.04 eV higher (its largest move is Ga's 0.24 Å and its highest filled level lies about 1.7 eV above the valence band); O1, 0.11 eV higher (its largest move is In's 0.20 Å and its highest filled level lies about 1.7 eV above the valence band); O5, 0.17 eV higher (its largest move is In's 0.20 Å and its highest filled level lies about 1.5 eV above the valence band); O6, 0.23 eV higher; O2, 0.23 eV higher."]}, "run_times": {"this_property": ["The learned potential PET-OMat, relaxations of a supercell with a vacancy (79 atoms, 6 defect positions): 78 s on 16 vCPUs (Intel Xeon).", "r²SCAN relaxation in a fixed cell, 7 runs (8 k-points): from 32 s (80 atoms, 5 steps) to 55 s (79 atoms, 8 steps) on 16 vCPUs (AMD EPYC), summing to 5.0 min.", "r²SCAN single point, 23 runs: from 14 s (40 atoms, 54 k-points) to 77 s (79 atoms, 3×3×3 k-mesh) on 16 vCPUs (AMD EPYC), summing to 16 min.", "r²SCAN single point (40 atoms, 16 k-points): 13 s on 4 vCPUs (AMD EPYC).", "Together these used 5.8 vCPU-hours.", "Its runs, timed or not, include those on the perfect crystal, but not any shared ones behind its element's energy."]}}